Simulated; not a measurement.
{"formula": "LaCuOSe", "space_group": "P4/nmm", "property": "point defect", "of": {"defect": "Cu on La's site"}, "method": {"name": "r²SCAN supercell at one k-point, searched from several starting structures in PBEsol, corrected for its size, and set against HSE06's band edges", "program": "VASP 6.6.1, with our DFT code for the band edges and the permittivity, and pydefect 0.10.1 for the correction", "known_error": "This sort of defect wasn't checked systematically, but donors' levels deeper than 0.1 eV were 0.4 eV from measured ones on average, and anion vacancies' 0.6 eV; formation energies were 0.5 eV off for Schottky and Frenkel pairs, nearly all in halides, and a like calculation of neutral oxygen vacancies was 0.8 eV off."}, "notes": ["Charges from 0 to −4 were calculated, in a supercell of 64 atoms whose images lie 11.5 Å apart. There, at one mean-value k-point, away from Γ, VASP relaxed 14 defect structures with PBEsol, and then, with r²SCAN, the best at each charge that the defect held. A relaxation stops, often at its first step in the second functional, once it is predicted to gain under 4 meV more in the first or 8 meV in the second, and that gain is counted. One that runs out of steps may have up to 50 meV left. The size correction (after Kumagai and Oba) uses a static permittivity of 17 to 21 by axis.", "Each charge's spin was chosen at a k-point that splits degenerate levels, and in PBEsol unless another came close there, so a higher one may be the true one. Only the nearest neighbours are listed, so longer bonds may be left out.", "The remaining notes are on the crystal's structure and ground state.", "r²SCAN puts Cu's and Ag's filled d levels too high, so such a compound's gap is typically 0.6 to 1.1 eV too narrow, and can close."], "caution": "Some of these results are doubtful; see the notes after them.", "structure": {"origin_choice": 2, "cell": {"a": 4.057, "c": 8.815}, "sites": [["La", "2c", 0.25, 0.25, 0.3596], ["Cu", "2a", 0.75, 0.25, 0], ["O", "2b", 0.75, 0.25, 0.5], ["Se", "2c", 0.25, 0.25, 0.8331]], "relaxed_in": "r²SCAN", "starting_structure": "a measured one from the Crystallography Open Database"}, "values": {"stable_charges": null, "transition_levels": null, "formation_energy_with_fermi_level_at_valence_band_top_eV": null, "formation_energy_with_fermi_level_in_mid_gap_eV": null}, "ground_state": {"method": "r²SCAN", "program": "our DFT code", "energy_above_hull_meV_per_atom": 0, "magnetic_order": "none"}, "notes_on_the_results": {"notes": ["The band edges are HSE06's, by our DFT code, 2.7 eV apart. Aligned by the mean electrostatic potential, HSE06's valence-band top lies 0.59 eV below r²SCAN's, and its conduction-band bottom 0.26 eV above r²SCAN's, whose gap is 1.86 eV with the supercell's settings. Unless it is said below, a deep level stays put while those edges move, so its depth changes by that edge's shift.", "The defect's levels aren't settled, since at a charge of 0 and −1 a run didn't finish or didn't settle, and at a charge of −4 the whole cell rearranged. Started from the same rearrangement, the perfect supercell gains nothing that matters in PBEsol, so the rearrangement is the defect's own, and reaches too far for this cell.", "The study goes on without counting those runs of the defect, so none of the numbers below is settled. As the Fermi level rises through the gap, the defect's charge goes from 0 to −1, then −2, then −4. (0/−1) isn't settled: at a charge of 0, a state that holds its hole may be missing. (−1/−2) lies 1.45 eV above the valence-band top and 1.27 eV below the conduction-band bottom. (−2/−4) lies 2.66 eV above the valence-band top and 0.05 eV below the conduction-band bottom. It takes more than one electron at once (negative U), and there the charge −3 lies 0.56 eV higher. It isn't known whether the defect can turn positive.", "At a charge of −2, it has 4 O at 2.12 Å and 1 Se at 3.02 Å, where La had 4 O at 2.38 Å and 4 Se at 3.33 Å (of which 4 Se are now 4.06 Å away), and lies 1.2 Å off the site. At a charge of −1, with one unpaired electron and 62% of the atoms' spin on one Cu, it has 4 O at 1.98 Å, where La had 4 O at 2.38 Å and 4 Se at 3.33 Å (of which 4 Se are now 4.00 Å away), and lies 1.1 Å off the site. At a charge of −4, it has 2 O at 2.02 to 2.44 Å, 1 Cu at 2.45 Å and 2 Se at 3.06 to 3.50 Å, where La had 4 O at 2.38 Å and 4 Se at 3.33 Å (of which 2 O are now 3.04 to 3.27 Å away and 2 Se are now 3.82 to 4.07 Å away), and lies 0.8 Å off the site, and 2 Cu atoms have moved 1.4 to 1.7 Å towards the defect's site.", "Formation energy, not settled: 0.05 eV with the Fermi level in mid-gap (1.38 eV or less at the valence-band top and −2.67 eV at the conduction-band bottom), under the conditions of growth that favour the defect most, with chemical potentials, counted from the elements at 0 K, of −0.06 eV for Cu and −6.85 eV for La, in equilibrium with solid Cu₃Se₂ from the Materials Project, solid La₄CuO₇ from Alexandria and solid La₂O₂(SeO₃) from our own calculations. Under the conditions that favour it least, it costs 2.00 eV more. Where the energy is below zero, the defect would form until it had moved the Fermi level.", "At a charge of −2 the defect can capture a hole from the valence-band top, which frees 1.45 eV. Its luminescence isn't settled, since its levels aren't, so these numbers are only for information. The atoms then move, by 2.2 amu^½ Å in mass-weighted distance, and give 0.61 eV to phonons, so the emission peaks at 0.84 eV. Of that relaxation, 0.15 eV is the correction for the cell's size, mostly for the ions' polarisation beyond it. The motion and its forces are only those within the cell. By the forces that set off that motion, the phonons' mean energy is 34 meV, and so the Huang–Rhys factor is 18. That makes the band 0.34 eV wide at half its height in the cold, and 0.45 eV at 300 K. The two states' parabolas cross 0.28 eV up, which is the classical barrier to capture without light. Any error in HSE06's gap passes into these energies.", "At a charge of 0, −1 and −4 at least one starting structure didn't settle, or rearranged the whole cell, and is left out. Where Cu has a partly filled d or f shell, its levels are less sure, since r²SCAN misplaces such a shell. Much of the conduction-band bottom lies on La, whose 4f levels r²SCAN misplaces, so the defect's levels are less sure than usual. That near the conduction-band bottom, and at so high a charge, (−2/−4) may not lie in the gap at all, given the error of the correction for the cell's size.", "These further numbers aren't settled. Another state at a charge of −4 isn't counted, since the whole cell rearranged. If it is counted, then by r²SCAN's own states, at 0, −1, −2, −3 and −4, (0/−1) lies 3.80 eV inside the valence band, and (−2/−4) lies 0.11 eV below the conduction-band bottom. A level so far inside a band says little of the defect, since one of its two states is then far from the lowest at its charge."]}, "run_times": {"this_property": ["Our DFT code, r²SCAN single point (8 atoms, 64 k-points): 8 s on 4 vCPUs (AMD EPYC).", "Our DFT code, HSE06 single point with band energies (8 atoms, 64 k-points, bands at 2 k-points): 39 s on 16 vCPUs (AMD EPYC).", "Our DFT code, r²SCAN single point with band energies (8 atoms, 128 k-points, bands at 4 k-points): 8 s on 4 vCPUs (AMD EPYC).", "Our DFT code, r²SCAN DFPT Γ-point phonons, permittivity and Born charges with their ground state (8 atoms, 100 k-points, further k-points of its own for the field's response): 32 s on 16 vCPUs (AMD EPYC).", "pydefect, finite-size charge corrections, 17 runs: 2 to 3 s each on 4 vCPUs (AMD EPYC), summing to 35 s.", "Its runs, timed or not, include those on the perfect crystal, and any on an element, but not those behind its hull of competing phases."]}}